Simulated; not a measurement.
{"formula": "Sr3Pd4Ga2", "space_group": "C2/m", "property": "plasma frequency and Fermi velocity", "method": {"name": "r²SCAN", "program": "The DFT code and BoltzTraP2 26.3.1", "known_error": "In our tests on 28 metals, its plasma frequencies missed the measured ones by 13% in the median and were mostly too high, most of all in the magnets Fe and FeSn, at 1.7 and 2.6 times the measured."}, "notes": ["BoltzTraP2 interpolated the bands from 2023 irreducible k-points. The sums over the Fermi surface are at 300 K, without spin–orbit coupling. The plasma frequency is Drude's, unscreened. All electrons are taken to have one mean free path λ, which isn't calculated. Correlations that make electrons heavier are left out."], "structure": {"cell": {"a": 11.074, "b": 4.355, "c": 8.84, "beta": 101.11}, "sites": [["Sr", "2a", 0, 0, 0], ["Sr", "4i", 0.3796, 0, 0.6163], ["Pd", "4i", 0.0931, 0, 0.6435], ["Pd", "4i", 0.2689, 0, 0.9132], ["Ga", "4i", 0.3169, 0, 0.2136]], "relaxed_in": "r²SCAN", "starting_structure": "a calculated one from the Alexandria database"}, "values": {"plasma_frequency_eV": 4.02, "rms_fermi_velocity_1e5_m_per_s": 5.68, "resistivity_times_mean_free_path_1e-16_ohm_m2": 18.7, "lowest_plasma_frequency_eV": 2.19, "highest_plasma_frequency_eV": 5.58, "resistivity_times_mean_free_path_along_best_axis_1e-16_ohm_m2": 10.9, "resistivity_times_mean_free_path_along_worst_axis_1e-16_ohm_m2": 46.0}, "ground_state": {"method": "r²SCAN", "program": "dft", "energy_above_hull_meV_per_atom": 11, "magnetic_order": "none"}, "notes_on_the_results": {"notes": ["The plasma frequency is 5.58 eV along b, 3.52 at 16° from the normal to the ab plane and 2.19 at 16° from a, with a root mean square of 4.02. On their own k-mesh, these sums have 0.44 states per eV and atom at the Fermi level.", "The resistivity times λ is 10.9 × 10⁻¹⁶ Ω m² along b, 21.4 at 16° from the normal to the ab plane and 46.0 at 16° from a, with a harmonic mean of 18.7."]}, "run_times": {"this_property": ["r²SCAN single point with band energies, 8 runs (9 atoms, 225 k-points): from 10 s (bands at 121 k-points) to 38 s (bands at 1,011 k-points) on 16 vCPUs (AMD EPYC), summing to 3.1 min.", "BoltzTraP2, band interpolation and Boltzmann transport, 4 runs (9 atoms, 6 bands): from 4 s (121 irreducible k-points) to 18 s (2,023 irreducible k-points) on 4 vCPUs (Intel Xeon), summing to 35 s.", "Together these used 52 vCPU-minutes."]}}